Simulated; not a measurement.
{"formula": "Pd15AlSn4", "space_group": "P4/mmm", "property": "plasma frequency and Fermi velocity", "method": {"name": "r²SCAN", "program": "The DFT code and BoltzTraP2 26.3.1", "known_error": "In our tests on 28 metals, its plasma frequencies missed the measured ones by 13% in the median and were mostly too high, most of all in the magnets Fe and FeSn, at 1.7 and 2.6 times the measured."}, "notes": ["BoltzTraP2 interpolated the bands from 2880 irreducible k-points. The sums over the Fermi surface are at 300 K, without spin–orbit coupling. The plasma frequency is Drude's, unscreened. All electrons are taken to have one mean free path λ, which isn't calculated. Correlations that make electrons heavier are left out."], "structure": {"cell": {"a": 3.984, "c": 19.809}, "sites": [["Pd", "1a", 0, 0, 0], ["Pd", "2e", 0, 0.5, 0.5], ["Pd", "2g", 0, 0, 0.196], ["Pd", "2g", 0, 0, 0.3986], ["Pd", "4i", 0, 0.5, 0.0937], ["Pd", "4i", 0, 0.5, 0.2971], ["Al", "1c", 0.5, 0.5, 0], ["Sn", "2h", 0.5, 0.5, 0.1947], ["Sn", "2h", 0.5, 0.5, 0.3982]], "relaxed_in": "r²SCAN", "starting_structure": "a calculated one from the Alexandria database"}, "values": {"plasma_frequency_eV": 2.79, "rms_fermi_velocity_1e5_m_per_s": 2.91, "resistivity_times_mean_free_path_1e-16_ohm_m2": 22.5, "lowest_plasma_frequency_eV": 2.39, "highest_plasma_frequency_eV": 2.96, "resistivity_times_mean_free_path_along_best_axis_1e-16_ohm_m2": 20.2, "resistivity_times_mean_free_path_along_worst_axis_1e-16_ohm_m2": 29.0}, "ground_state": {"method": "r²SCAN", "program": "dft", "energy_above_hull_meV_per_atom": 15, "magnetic_order": "none"}, "notes_on_the_results": {"notes": ["The plasma frequency is 2.96 eV in the ab plane and 2.39 along c, with a root mean square of 2.79. On their own k-mesh, these sums have 0.55 states per eV and atom at the Fermi level.", "The resistivity times λ is 20.2 × 10⁻¹⁶ Ω m² in the ab plane and 29.0 along c, with a harmonic mean of 22.5."]}, "run_times": {"this_property": ["r²SCAN single point with band energies, 18 runs (20 atoms, 144 k-points): from 21 s (bands at 84 k-points) to 1.7 min (bands at 480 k-points) on 16 vCPUs, summing to 19 min.", "BoltzTraP2, band interpolation and Boltzmann transport, 6 runs (20 atoms): from 3 s (17 bands, 40 irreducible k-points) to 59 s (15 bands, 2,880 irreducible k-points) on 4 vCPUs, summing to 85 s.", "Together these used 5.2 vCPU-hours."]}}